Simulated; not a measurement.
{"formula": "La4AlSbN", "space_group": "Cmcm", "property": "plasma frequency and Fermi velocity", "method": {"name": "r²SCAN+rVV10", "program": "The DFT code and BoltzTraP2 26.3.1", "known_error": "In our tests on 28 metals, its plasma frequencies missed the measured ones by 13% in the median and were mostly too high, most of all in the magnets Fe and FeSn, at 1.7 and 2.6 times the measured."}, "notes": ["BoltzTraP2 interpolated the bands from 4379 irreducible k-points. The sums over the Fermi surface are at 300 K, without spin–orbit coupling. The plasma frequency is Drude's, unscreened. All electrons are taken to have one mean free path λ, which isn't calculated. Correlations that make electrons heavier are left out.", "These are the figures of the magnetic order that is given, and can change much with that order."], "caution": "The crystal's structure or ground state is in some doubt; see the notes after the results.", "structure": {"cell": {"a": 6.984, "b": 16.699, "c": 7.002}, "sites": [["La", "4c", 0, 0.0815, 0.25], ["La", "4c", 0, 0.4148, 0.25], ["La", "8d", 0.25, 0.25, 0], ["Al", "4c", 0, 0.8859, 0.25], ["Sb", "4c", 0, 0.6091, 0.25], ["N", "4c", 0, 0.2366, 0.25]], "relaxed_in": "r²SCAN+rVV10", "starting_structure": "a calculated one from the Alexandria database"}, "values": {"plasma_frequency_eV": 1.86, "rms_fermi_velocity_1e5_m_per_s": 2.32, "resistivity_times_mean_free_path_1e-16_ohm_m2": 35.8, "lowest_plasma_frequency_eV": 1.71, "highest_plasma_frequency_eV": 2.01, "resistivity_times_mean_free_path_along_best_axis_1e-16_ohm_m2": 29.6, "resistivity_times_mean_free_path_along_worst_axis_1e-16_ohm_m2": 44.0, "spin_polarisation_of_current_percent": 0}, "ground_state": {"method": "r²SCAN+rVV10", "program": "dft", "energy_above_hull_meV_per_atom": 100, "magnetic_order": "ferromagnetic", "kind_of_order_is_decided_in_this_method": false}, "notes_on_the_results": {"notes": ["The plasma frequency is 2.01 eV along c, 1.85 along a and 1.71 along b, with a root mean square of 1.86.", "The resistivity times λ is 29.6 × 10⁻¹⁶ Ω m² along c, 36.7 along a and 44.0 along b, with a harmonic mean of 35.8.", "The mean plasma frequency is 1.31 eV for the majority spin and 1.32 eV for the minority spin, which add in squares. In these sums the two spins have 0.40 and 0.32 states per eV and atom, with root-mean-square velocities of 2.19 and 2.48 × 10⁵ m/s. With one relaxation time, the current's spin polarisation is 0%.", "The remaining notes are on the crystal's structure and ground state.", "Started from a learned potential's guess instead, DFT relaxes the crystal into another form, with space group Cmcm and 29.37 Å³ per atom, which is 8 meV per atom lower, and which the energy above the hull doesn't count.", "The magnetic order is undecided, since a rougher run with opposed spins, which are slight within the atomic spheres, ended near or below parallel spins and wasn't followed up. DFT often gives a metal weak moments that the real one lacks, so this one's may not be real."]}, "run_times": {"this_property": ["r²SCAN+rVV10 single point with band energies, 19 runs (14 atoms, 200 k-points, spin-polarised): from 29 s (bands at 42 k-points) to 4.8 min (bands at 626 k-points) on 16 vCPUs, summing to 36 min.", "BoltzTraP2, band interpolation and Boltzmann transport, 5 runs (14 atoms): from 3 s (18 bands, 98 irreducible k-points) to 23 s (18 bands, 1,632 irreducible k-points) on 4 vCPUs (AMD EPYC), summing to 43 s.", "BoltzTraP2, band interpolation and Boltzmann transport (14 atoms, 18 bands, 4,379 irreducible k-points): 80 s on 32 vCPUs (AMD EPYC).", "Together these used 10 vCPU-hours."]}}